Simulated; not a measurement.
{"formula": "Ba2ScSbO6", "space_group": "Fm-3m", "property": "electric field gradients and quadrupole couplings", "method": {"name": "r²SCAN", "program": "dft", "known_error": "In our tests on 74 crystals, 83 quadrupole couplings of various elements lay typically 10% from the measured ones, and within 25% four times in five, though small ones can be far off."}, "notes": ["The gradients are for atoms at rest. Vzz is the tensor's principal value of largest size. A coupling is the size of eQVzz/h, for the isotope's tabulated quadrupole moment Q (Stone, IAEA, INDC(NDS)-0833, 2021).", "Spin–orbit coupling is left out, which can move the gradients at and beside Sb. In our tests it moved some heavy elements' by next to nothing, and Bi's in Bi₂Se₃ by over half.", "The remaining notes are on the crystal's structure and ground state.", "The gap in r²SCAN is typically 20 to 30% too narrow, by our tests."], "structure": {"cell": {"a": 8.222}, "sites": [["Ba", "8c", 0.25, 0.25, 0.25], ["Sc", "4a", 0, 0, 0], ["Sb", "4b", 0.5, 0.5, 0.5], ["O", "24e", 0.257, 0, 0]], "relaxed_in": "r²SCAN", "starting_structure": "a calculated one from the Materials Cloud three-dimensional crystals database, as copied in the data set Massive Atomic Diversity"}, "values": {"sites": {"Ba": {"Vzz_1e21_V_per_m2": 0.0}, "Sc": {"Vzz_1e21_V_per_m2": 0.0}, "Sb": {"Vzz_1e21_V_per_m2": 0.0}, "O": {"Vzz_1e21_V_per_m2": 8.0, "asymmetry": 0.0, "Vzz_axis": "along ⟨100⟩ (along its bonds to Sb and Sc)", "isotope": "17O", "quadrupole_coupling_size_MHz": 4.95, "highest_NQR_line_MHz": 1.49}}}, "ground_state": {"method": "r²SCAN", "program": "dft", "energy_above_hull_meV_per_atom": 0, "magnetic_order": "none"}, "notes_on_the_results": {"notes": ["By Löwdin's projections, O's p orbital along the axis of Vzz holds 1.55 electrons, and the two across it 1.75 each on average. These counts move charge from anions to cations, so they compare only between sites with like neighbours, and to about 0.03 electron. They can explain a change of tens of percent in a gradient, but no smaller one."]}, "run_times": {"this_property": ["r²SCAN single point with electric field gradients (10 atoms, 7×7×7 k-mesh): 3 s on 4 vCPUs (AMD EPYC).", "r²SCAN single point (10 atoms, 7×7×7 k-mesh): 4 s on 4 vCPUs (AMD EPYC).", "Together these used 28 vCPU-seconds."]}}